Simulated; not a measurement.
{"formula": "CsSnCl3", "space_group": "Pm-3m", "property": "the gap and the moments in a hybrid functional", "method": {"name": "a hybrid functional, starting from the crystal as relaxed in r²SCAN+rVV10", "program": "dft", "settings": {"hybrid": "B3LYP"}, "run_in": "B3LYP", "as_run": ["The DFT code calculated the crystal as relaxed in r²SCAN+rVV10, with no atom moved, in B3LYP, which has 20% exact exchange at every range, with parameters fitted to molecules."], "in_general": "Bands and any moments are made self-consistent in the hybrid from the ground state's magnetic order, with atoms held and without spin–orbit coupling. The less a crystal screens, the more exact exchange it needs. In our tests against 125 nonmagnetic solids' measured gaps, HSE06 was mostly nearer where PBE0 gave under 5 eV, which averaged 0.5 too wide. PBE0 was nearer above. Beyond 6.5 eV both fell short. The DFT code gives the levels and the moments, and our own scripts find the band edges among them."}, "notes": ["The DFT code calculated the crystal as relaxed in r²SCAN+rVV10, with no atom moved, in B3LYP, which has 20% exact exchange at every range, with parameters fitted to molecules."], "values": {"band_gap_by_B3LYP_in_eV": 1.62}, "structure": {"cell": {"a": 5.521}, "sites": [["Cs", "1a", 0, 0, 0], ["Sn", "1b", 0.5, 0.5, 0.5], ["Cl", "3c", 0, 0.5, 0.5]], "relaxed_in": "r²SCAN+rVV10", "starting_structure": "a calculated one from the Materials Project"}, "notes_on_the_results": {"notes": ["Band gap (B3LYP): 1.62 eV, direct, at R. r²SCAN+rVV10's own gap is 0.81 eV, and direct."]}, "run_times": {"this_calculation": ["B3LYP single point (5 atoms, 5×5×5 k-mesh): 12 s on 16 vCPUs (Intel Xeon).", "B3LYP single point with band energies (5 atoms, 5×5×5 k-mesh, bands at 1 k-point): 16 s on 16 vCPUs (AMD EPYC).", "Together these used 7.5 vCPU-minutes."]}}